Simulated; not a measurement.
{"formula": "MnF6", "space_group": "P-1", "property": "effective masses", "method": {"name": "r²SCAN+U+rVV10 without spin–orbit coupling or phonons, as the bare bands' conductivity masses, averaged over each edge's carriers at 300 K", "program": "The DFT code and BoltzTraP2 26.3.1"}, "notes": ["A carrier's mass is the harmonic mean over directions.", "The distance to the next band is the least at one k-point, among the states within 0.1 eV of the edge.", "A density-of-states mass is that of one band with both spins which would hold as many carriers.", "The moments are held in their order, which a real crystal may have lost at 300 K. Another order, even of nearly the same energy, can halve or double a heavy mass.", "Values are capped at 50 mₑ. A heavier mass is only rough, and the interpolation's noise can make it far too light.", "These masses can depend strongly on the U, and with the same U two codes differed by a quarter in one of our tests. Real carriers in such a crystal may hop as small polarons, which are left out.", "Coordinates of k are in the reciprocal axes of the conventional cell.", "The remaining notes are on the crystal's structure and ground state.", "In our tests on five chlorides and bromides, the gap in r²SCAN with a U was up to 1.5 eV too narrow. We have tested no fluoride, whose gap may be several eV too narrow.", "r²SCAN+U+rVV10 can choose the wrong magnetic order, or give one to a crystal that really has none.", "With a U, an order of the d orbitals can distort a crystal far more than it really does."], "caution": "Some of these results are doubtful; see the notes after them.", "values": {"electron_mass_mₑ": 5.8, "electron_masses_by_direction_mₑ": {"at 9° from c": 2.4, "at 10° from b": 12, "at 9° from the normal to the bc plane": "over 50"}, "electron_density_of_states_mass_mₑ": 8.0, "effective_density_of_conduction_states_at_300_K_per_cm3": 5.7e+20, "conduction_bottom_at": "zone-boundary point k = (0.5, 0, 0)", "distance_to_the_next_conduction_band_of_its_spin_eV": 0.35, "distance_to_the_conduction_bottom_of_the_other_spin_eV": 2.13, "hole_mass_mₑ": 5.5, "hole_masses_by_direction_mₑ": {"at 20° from the normal to the ac plane": 3.4, "at 6° from a": 6.8, "at 4° from the normal to the ab plane": 9.3}, "hole_density_of_states_mass_mₑ": 3.7, "effective_density_of_valence_states_at_300_K_per_cm3": 1.8e+20, "valence_top_at": "zone-boundary point k = (0, 0.5, 0)", "distance_to_the_next_valence_band_of_its_spin_eV": 0.14, "distance_to_the_valence_top_of_the_other_spin_eV": 0.49}, "structure": {"cell": {"a": 4.619, "b": 4.68, "c": 4.854, "alpha": 105.34, "beta": 98.07, "gamma": 119.27}, "sites": [["Mn", "1a", 0, 0, 0], ["F", "2i", 0.1454, 0.397, 0.2848], ["F", "2i", 0.1878, 0.2268, 0.7789], ["F", "2i", 0.4094, 0.0393, 0.1648]], "relaxed_in": "r²SCAN+U+rVV10 (U = 1.7 eV on Mn)", "starting_structure": "a calculated one, made by putting other elements into a structure from the Materials Project or the Crystallography Open Database and relaxing it with the learned potential PET-OMat"}, "ground_state": {"method": "r²SCAN+U+rVV10", "program": "dft", "energy_above_hull_meV_per_atom": 136, "magnetic_order": "ferromagnetic"}, "notes_on_the_results": {"notes": ["Electrons, whose edge lies at the zone-boundary point k = (0.5, 0, 0): 2.39 mₑ at 9° from c, 11.9 at 10° from b and 68 at 9° from the normal to the bc plane, with a harmonic mean of 5.79. Their density-of-states mass, that of one band with both spins which would hold as many carriers as all their valleys do, is 8.00 mₑ. At the edge's own wavevector, the next band of its spin lies 0.72 eV higher. Among the states within 0.1 eV of the edge, that vertical distance falls to about 0.35 eV. The other spin's edge lies about 2.13 eV higher.", "HSE06 puts the conduction bottom at Γ, so the electrons' masses may differ from these.", "HSE06 puts the valence top near k = (−0.6, 0.2, 0.4), so the holes' masses may differ from these.", "The gap of these bands, 0.45 eV, is well under HSE06's, 1.97, but HSE06 can overstate the gaps of such compounds, so either may be the nearer.", "The real crystal may be a metal, without these band edges.", "The remaining notes are on the crystal's structure and ground state.", "The crystal's relaxation moved far from the starting structure.", "The crystal's relaxation began in space group R-3 with 7 atoms in the primitive cell, and didn't keep that symmetry."], "on_the_method": {"known_error": "We have no test on magnets or on crystals of molecules or on bands as narrow as its electrons' and holes', whose masses depend strongly on the functional and the U, and whose real carriers often hop as small polarons."}}, "run_times": {"this_property": ["r²SCAN+U+rVV10 single point with band energies, 6 runs (7 atoms, 448 k-points, spin-polarised): from 12 s (bands at 1 k-point) to 20 s (bands at 325 k-points) on 16 vCPUs (Intel Xeon), summing to 92 s.", "BoltzTraP2, band interpolation and Boltzmann transport (7 atoms, 6 bands, 818 irreducible k-points): 29 s on 4 vCPUs (Intel Xeon).", "Together these used 26 vCPU-minutes."]}}